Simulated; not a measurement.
{"formula": "MnFe2Pt", "space_group": "I4/mmm", "property": "magnetic ground state among collinear orders", "method": {"name": "r²SCAN", "program": "dft", "known_error": "On metals of V to Ni other than oxides and halides in our tests, it told rightly whether a magnet has a net moment or is an antiferromagnet in 82 of 96, made strong magnets' net moments 14% too large on average, and gave moments to 13 of 22 that have no magnetic order. Its competing phases and elements may have used any of our builds. Put on one zero, their energies agreed within 0.13 meV per atom in nine of ten, but about one magnetic run in fifty ended in another state."}, "notes": ["The moments are spins alone, and a site's is that within a sphere whose radius is about 0.4 of its atom's shortest bond.", "The values with spin–orbit coupling rest on a further run, with no atom moved and the spins started along c. All the others leave it out.", "Moments that are too large can reverse the polarisation's sign, as they do in iron.", "r²SCAN puts the magnetic metals Cr, Fe and Co too low in energy beside many of their compounds, so one that has been made can seem unstable, most of all where that element is among its competing phases.", "In our tests r²SCAN made most magnetic metals' net moments too large, a few by over half. A weak moment can be several times too large, and even a large one may not be real."], "caution": "Some of these results are doubtful; see the notes after them.", "values": {"magnetic_order": "ferrimagnetic", "kind_of_order_is_decided_in_this_method": true, "net_moment_μB_per_formula_unit": 2.09, "magnetisation_T": 0.46, "site_moments_μB": {"Mn": -3.71, "Fe": 2.96, "Pt": 0.13}, "spin_polarisation_at_fermi_level_percent": -46, "with_spin_orbit": {"sizes_of_spin_moments_μB": {"Mn": 3.69, "Fe": 2.96}, "net_spin_moment_μB_per_formula_unit": 2.1}, "without_it_on_the_same_k_points": {"sizes_of_spin_moments_μB": {"Mn": 3.71, "Fe": 2.96}, "net_spin_moment_μB_per_formula_unit": 2.07}, "list_of_orders": [{"order": "the ground state's order (spins opposed in none of the Fe–Fe pairs at 2.58 Å and all of the Fe–Mn pairs at 2.74 Å)", "energy_meV_per_magnetic_atom": -37}, {"order": "parallel spins", "energy_meV_per_magnetic_atom": 0}, {"order": "spins opposed in none of the Fe–Fe pairs at 2.58 Å and half of the Fe–Mn pairs at 2.74 Å", "energy_meV_per_magnetic_atom": 24}, {"order": "spins opposed in all of the Fe–Fe pairs at 2.58 Å and half of the Fe–Mn pairs at 2.74 Å", "energy_meV_per_magnetic_atom": 176}]}, "structure": {"cell": {"a": 3.669, "c": 7.917}, "sites": [["Mn", "2a", 0, 0, 0], ["Fe", "4d", 0, 0.5, 0.25], ["Pt", "2b", 0, 0, 0.5]], "relaxed_in": "r²SCAN", "starting_structure": "a calculated one from the Alexandria database"}, "ground_state": {"method": "r²SCAN", "program": "dft", "energy_above_hull_meV_per_atom": 157}, "notes_on_the_results": {"notes": ["By their coarse meshes of k-points, the list's energies can be several meV off.", "The polarisation is averaged over about 0.1 eV, and is negative since it favours the minority spin.", "Spins are parallel out to 2.59 Å, and opposed in all of the Fe–Mn pairs at 2.70 Å and in none of the Fe–Fe pairs at 3.67 Å.", "This is the lowest state found from ten collinear starts. The list's distances and energies, per Mn or Fe atom, are from rougher runs with fewer k-points, on the structure relaxed from parallel spins. With the two compared states relaxed and with the full k-points, this state lies 49 meV per Mn or Fe atom below parallel spins. The list leaves out further states, from +66 up."]}}